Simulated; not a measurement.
{"formula": "Fr2V3O8", "space_group": "P4bm", "property": "orbital make-up of the electronic states", "method": {"name": "r²SCAN+U (U = 1 eV on V), with Löwdin's projections of the states", "program": "our DFT code", "known_error": "In our tests on eleven compounds of Cr to Ni, VASP's U, which acts on other orbitals than our DFT code's, gave the d states 1 to 9 points more of the valence edge, in one made the lowest empty state another band's, and moved the d states' centre up by up to 0.4 eV and the anion's p down by up to 0.6 in the five where those were compared, while another choice of orbitals often changes a share by 10 to 60% of itself."}, "notes": ["Our DFT code projects the states on free atoms' orbitals, made orthogonal by Löwdin's method, and our own script averages over energy, so counts and shares are approximate.", "A shell's centre is the mean energy of the middle 80% of its filled states, over all its element's atoms, and its marks are the means around their 10% and 90% points. Its count includes its share of the bonds, so a formally empty shell has one too.", "What a shell has below the lowest energy that is counted, as in the 2s bands of N, O and F, is left out, so its count can be short.", "Energies are from the valence-band top, and states are counted down to −12 eV. A shell may have gaps between its marks, so its centre is a mean and needn't be a level. Weight in a distant band can pull a mark far out, and the centre too.", "The U lowers the filled states of the shell that it acts on and raises the empty ones, so these figures depend on its size.", "The shares of the highest filled and the lowest empty state are means over any states that are degenerate with them. Those within 0.3 eV can differ, since a flatter band nearby can outweigh that state.", "The rest of the states lies in shells that aren't named, such as most elements' outer s, or in no orbital, as between the atoms. Most metals' empty p shells aren't projected on, so their neighbours' counts and shares take in part of that weight.", "The values leave out spin–orbit coupling.", "The remaining notes are on the crystal's structure and ground state.", "Nearly all the compounds of Fr from which the hull is built are copies of like elements' compounds, so a missing competing phase is likelier than usual.", "r²SCAN+U can choose the wrong magnetic order, or give one to a crystal that really has none.", "A U can give moments to a compound with one d electron that really has none, as it does the metal SrVO₃, and VO₂, whose ions really pair."], "caution": "The crystal's structure or ground state is in some doubt; see the notes after the results.", "structure": {"cell": {"a": 8.926, "c": 6.294}, "sites": [["Fr", "4c", 0.1719, 0.6719, 0], ["V", "2a", 0, 0, 0.477], ["V", "4c", 0.3668, 0.8668, 0.4783], ["O", "2a", 0, 0, 0.7317], ["O", "2b", 0.5, 0, 0.3743], ["O", "4c", 0.3713, 0.8713, 0.7372], ["O", "8d", 0.0837, 0.1932, 0.3836]], "relaxed_in": "r²SCAN+U (U = 1 eV on V)", "starting_structure": "a guess, made by putting other elements into another crystal's structure, with its cell estimated from like compounds, by learned potentials and a fit to DFT's volumes"}, "values": {"filled_shells": {"V 3d": {"electrons_per_atom": 3.0, "centre_eV": -4.46, "lower_mark_eV": -5.8, "upper_mark_eV": -1.6}, "O 2p": {"electrons_per_atom": 4.8, "centre_eV": -3.78, "lower_mark_eV": -5.6, "upper_mark_eV": -2.4}}, "shares_within_0.3_eV_of_the_valence_band_top_percent": {"V 3d": 78, "O 2p": 21, "the rest": 2}, "shares_within_0.3_eV_of_the_conduction_band_bottom_percent": {"V 3d": 74, "O 2p": 23, "the rest": 3}, "shares_of_the_highest_filled_state_percent": {"V 3d": 77, "O 2p": 22, "the rest": 2}, "shares_of_the_lowest_empty_state_percent": {"V 3d": 69, "O 2p": 26, "the rest": 5}, "other_spins_edge_below_the_valence_band_top_eV": 1.93, "other_spins_edge_above_the_conduction_band_bottom_eV": 0.05, "top_and_bottom_have_opposite_spins": false}, "ground_state": {"method": "r²SCAN+U", "program": "our DFT code", "energy_above_hull_meV_per_atom": 0, "magnetic_order": "ferromagnetic", "kind_of_order_is_decided_in_this_method": false}, "notes_on_the_results": {"notes": ["The remaining notes are on the crystal's structure and ground state.", "The magnetic order is undecided, since the lowest states are too close to rank with confidence.", "The electrons with a U may settle in several states, and this is the lowest that a search found in this cell."]}, "run_times": {"this_property": ["Our DFT code, r²SCAN+U single point with density of states (26 atoms, 36 k-points, 441-point k-mesh for the density of states, spin-polarised): 81 s on 16 vCPUs (AMD EPYC)."]}}